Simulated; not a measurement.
{"formula": "Mo3Mn", "space_group": "Cmmm", "property": "magnetocrystalline anisotropy and orbital moments", "method": {"name": "r²SCAN with spin–orbit coupling, in the projected form, by second variation, summed by tetrahedra", "program": "dft", "known_error": "On 20 ferromagnetic metals in our tests, given their measured structures and orders, it had the measured easy direction for 16 and the anisotropy constant within a factor of two for 10, but another order can reverse its sign. r²SCAN has no unique form for spins that can tilt. On 60 random magnets with small cells, in the DFT code but with smearing, older PAW data and coarser k-meshes, the spin–orbit part in its multicollinear form, which we trust less, differed from the projected form's by a median of 21%, and had the other sign for 6. In the projected form, second variation came within 10% of self-consistent runs for 56 of the 58 of those that had both."}, "notes": ["The anisotropy is for 0 K, and includes the dipolar energy. We haven't tested the orbital moments against measurements.", "An element's sites are numbered as they come in the structure.", "The remaining notes are on the crystal's structure and ground state.", "A non-collinear magnetic order, of which none was calculated, may be lower.", "r²SCAN can give a metal moments that are too large, or that the real one lacks, and can choose the wrong order."], "caution": "The crystal's structure or ground state is in some doubt; see the notes after the results.", "structure": {"cell": {"a": 3.158, "b": 4.371, "c": 8.767}, "sites": [["Mo", "2a", 0, 0, 0], ["Mo", "4l", 0, 0.5, 0.2539], ["Mn", "2d", 0, 0, 0.5]], "relaxed_in": "r²SCAN", "starting_structure": "a calculated one from the Alexandria database"}, "values": {"anisotropy_constant_MJ_per_m3": 0.62, "anisotropy_energy_meV_per_magnetic_atom": 0.23, "easy_axis": "c", "hard_axis": "b", "direction_is_clear_of_the_k_point_error": true, "orbital_moments_μB": {"spins along c": {"Mo1": 0.001, "Mn": 0.006}, "spins along a": {"Mo1": -0.003, "Mn": 0.012}}}, "ground_state": {"method": "r²SCAN", "program": "dft", "energy_above_hull_meV_per_atom": 72, "magnetic_order": "antiferromagnetic"}, "notes_on_the_results": {"notes": ["In the calculated order, spins are opposed in half of the Mn–Mn pairs at 2.70 Å and in none at 3.16 Å. The real crystal's pattern can be another.", "Spin–orbit coupling is added to the collinear state by second variation. In r²SCAN the spin moments within atomic spheres are Mo1 ±0.05, Mo2 ±0.19, Mn ±3.32 μB.", "The easiest direction is c. Spins along a cost 0.234 meV per magnetic atom more, and along b, the hardest, 0.296. The barrier between the first two is K = 0.62 MJ/m³, to within about 0.07 from the k-points and how they are summed.", "In meV per magnetic atom, the energy along a less that along c is made of +0.258 from spin–orbit coupling in second variation with smearing, +0.024 from removing the smearing and −0.048 from the dipolar fields between the atoms (without a sample's shape). Half the change in each element's spin–orbit energy is Mo +0.216, Mn +0.038. That splits what two elements cause together equally between them, and would add up to the first part if second order were exact.", "Orbital moments are means over a site's atoms, projected on orthogonalised (Löwdin) atomic orbitals, in second variation, and positive where parallel to the atom's spin.", "The dipolar part is summed over the spin density of the run without spin–orbit coupling. It leaves out each atom's field on itself, taking an atom to be all the points that lie nearest to it. With touching spheres as the atoms, it would be −0.047 meV per magnetic atom, in place of −0.048.", "In its projected form, r²SCAN sees the spin density only along the direction that is being tested, so a tilt of the spins away from that direction has no exchange field.", "The finest k-mesh has 1,296 points. The directions' energies are summed on it by tetrahedra, which have no smearing but converge more slowly with the k-mesh. The density, the spin and orbital moments and the elements' shares have a Gaussian smearing of 0.1 eV. The PAW data and the cutoff, of 528 eV, are the defaults of the DFT code.", "The remaining notes are on the crystal's structure and ground state.", "In its magnetic order, a distortion shifts atoms by up to 0.02 Å, which is averaged out in the structure that is given."]}, "run_times": {"this_property": ["r²SCAN single point (16 atoms, 162 k-points, spin-polarised): 48 s on 8 vCPUs (Intel Xeon).", "NumPy and SciPy, dipolar sum over the spin density: 9 s on 8 vCPUs (Intel Xeon).", "r²SCAN single point with force-theorem magnetic anisotropy, continued from the converged state (16 atoms, 162 k-points, 1,296-point k-mesh for the non-self-consistent bands, spin-polarised): 15 min on 8 vCPUs (Intel Xeon).", "Together these used 2.2 vCPU-hours."]}}